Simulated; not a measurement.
{"formula": "UPtAl", "space_group": "P-62m", "property": "altermagnetism and spin splitting", "method": {"name": "r²SCAN", "program": "dft", "known_error": "Its classing of a given order agreed with a second analysis for all 137 antiferromagnets in our tests, so it is as sure as the calculated order and structure."}, "notes": ["These values belong to the calculated collinear order, which may well not be the real one, and another order would have others.", "The values leave out spin–orbit coupling.", "The remaining notes are on the crystal's structure and ground state.", "A partly filled 5f shell has several states in r²SCAN, and a calculation can end in one that is up to 0.1 eV per atom above the lowest, with another gap and another ranking of the magnetic orders. In our tests, r²SCAN's volumes for metals with moments on uranium ran from 4% too small to 7% too large.", "The moments on uranium are the spins alone, without the orbital moment, which opposes the spin and is usually as large or larger. The real moments on uranium, and their order, may be quite different, and in many such metals they vanish.", "DFT can miss strong correlation in the 5f bands of uranium, so the real states at the Fermi level may be quite different.", "r²SCAN can give a metal moments that are too large, or that the real one lacks, and can choose the wrong order."], "caution": "The crystal's structure or ground state is in some doubt; see the notes after the results.", "values": {"is_altermagnet": false, "largest_spin_moment_within_a_sphere_μB": 2.16}, "measured": ["Measured: ordered moment 1.16 μB (for U, 2 K, polarized neutron diffraction).", "Measured: ordered moment 1.18 μB (for U, 2 K, polarised neutron diffraction in 9.6 T)."], "structure": {"cell": {"a": 7.077, "c": 4.129}, "sites": [["U", "3f", 0.4297, 0, 0], ["Pt", "1a", 0, 0, 0], ["Pt", "2d", "1/3", "2/3", 0.5], ["Al", "3g", 0.7676, 0, 0.5]], "relaxed_in": "r²SCAN", "starting_structure": "a calculated one from the Materials Project"}, "ground_state": {"method": "r²SCAN", "program": "dft", "energy_above_hull_meV_per_atom": 0, "magnetic_order": "antiferromagnetic"}, "notes_on_the_results": {"notes": ["In the calculated order, spins are opposed in 2/3 of the U–U pairs at 3.64 Å and in all at 4.13 Å. The real crystal's pattern can be another.", "It isn't an altermagnet, since a translation takes one spin's atoms to the other's, which makes the two spins' bands the same at every k-point. None of the orders that were searched is one.", "The remaining notes are on the crystal's structure and ground state.", "In its magnetic order, a distortion strains the crystal by up to 0.4% and shifts atoms by up to 0.03 Å, which is averaged out in the structure that is given."]}}